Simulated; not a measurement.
{"formula": "TcBr3", "space_group": "P6_3/mcm", "property": "orbital make-up of the electronic states", "method": {"name": "r²SCAN+rVV10, with Löwdin's projections of the states", "program": "our DFT code", "known_error": "In our tests on 61 crystals, our DFT code and VASP agreed within 0.05 eV on a centre and 1 point on a share nine times in ten, but another choice of orbitals often changes a share by 10 to 60% of itself, and typically moves a centre by 0.1 eV, or by 0.3 for an early metal's d and 0.7 for a metal's p."}, "notes": ["Our DFT code projects the states on free atoms' orbitals, made orthogonal by Löwdin's method, and our own script averages over energy, so counts and shares are approximate.", "A shell's centre is the mean energy of the middle 80% of its filled states, over all its element's atoms, and its marks are the means around their 10% and 90% points. Its count includes its share of the bonds, so a formally empty shell has one too.", "Energies are from the valence-band top, and states are counted down to −12 eV, or −17 for Br 4p. A shell may have gaps between its marks, so its centre is a mean and needn't be a level. Weight in a distant band can pull a mark far out, and the centre too.", "The shares of the highest filled and the lowest empty state are means over any states that are degenerate with them. Those within 0.3 eV can differ, since a flatter band nearby can outweigh that state.", "The rest of the states lies in shells that aren't named, such as most elements' outer s, or in no orbital, as between the atoms. Most metals' empty p shells aren't projected on, so their neighbours' counts and shares take in part of that weight.", "These states are calculated without spin–orbit coupling, which would split Br 4p.", "The remaining notes are on the crystal's structure and ground state.", "A real form can lie above another if it is made at high pressure or temperature. DFT can also misrank two forms, as r²SCAN puts rutile above anatase, and hcp Co above bcc.", "Without a U, the gap in r²SCAN+rVV10 of a compound with moments on an open d shell can be several times too narrow.", "r²SCAN+rVV10 can choose the wrong magnetic order, or give one to a crystal that really has none."], "caution": "The crystal's structure or ground state is in some doubt; see the notes after the results.", "values": {"filled_shells": {"Tc 4d": {"electrons_per_atom": 5.7, "centre_eV": -2.98, "lower_mark_eV": -5.6, "upper_mark_eV": -0.4}, "Br 4p": {"electrons_per_atom": 5.2, "centre_eV": -4.02, "lower_mark_eV": -5.7, "upper_mark_eV": -2.1}}, "shares_within_0.3_eV_of_the_valence_band_top_percent": {"Tc 4d": 85, "Br 4p": 13, "the rest": 2}, "shares_within_0.3_eV_of_the_conduction_band_bottom_percent": {"Tc 4d": 74, "Br 4p": 24, "the rest": 2}, "shares_of_the_highest_filled_state_percent": {"Tc 4d": 86, "Br 4p": 12, "the rest": 2}, "shares_of_the_lowest_empty_state_percent": {"Tc 4d": 76, "Br 4p": 22, "the rest": 3}}, "structure": {"cell": {"a": 6.457, "c": 6.133}, "sites": [["Tc", "2b", 0, 0, 0], ["Br", "6g", 0.3132, 0, 0.25]], "relaxed_in": "r²SCAN+rVV10", "starting_structure": "a calculated one from the Materials Project"}, "ground_state": {"method": "r²SCAN+rVV10", "program": "our DFT code", "energy_above_hull_meV_per_atom": 37, "magnetic_order": "antiferromagnetic"}, "notes_on_the_results": {"notes": ["The remaining notes are on the crystal's structure and ground state.", "Another structure of this formula, one built by analogy with a form of TcCl₃, in space group R-3m, lies 27 meV per atom below the crystal.", "In its magnetic order, a distortion strains the crystal by up to 0.5% and shifts atoms by up to 0.05 Å, which is averaged out in the structure that is given."]}, "run_times": {"this_property": ["Our DFT code, r²SCAN+rVV10 single point with density of states (16 atoms, 6×6×6 k-mesh, 10×10×10 k-mesh for the density of states, spin-polarised): 4.0 min on 16 vCPUs (AMD EPYC)."]}}